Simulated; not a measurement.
{"formula": "SrCaMgSbAs", "space_group": "Cmc2_1", "property": "spin–orbit splittings at the band edges", "method": {"name": "r²SCAN with spin–orbit coupling", "program": "dft", "known_error": "In our tests on 11 semiconductors with no atom heavier than tellurium, r²SCAN's split-off energies were typically 5% under the measured ones (in Carrier and Wei, arXiv:cond-mat/0403409), while its gaps are usually too narrow, and its spin splittings have had only one test against measurement (Sakano et al., arXiv:1205.3005)."}, "notes": ["The bands, and so the gap, were made self-consistent with spin–orbit coupling, with no atom moved.", "Coordinates of k are in the reciprocal axes of the conventional cell.", "The remaining notes are on the crystal's structure and ground state.", "The gap in r²SCAN+rVV10 is typically 20 to 30% too narrow, by our tests.", "With spin–orbit coupling a gap in r²SCAN+rVV10 is usually too narrow, so it needn't be nearer the real one than the gap without."], "values": {"r²SCAN_gap_without_the_coupling_eV": 1.33, "r²SCAN_gap_with_the_coupling_eV": 1.2, "valence_top_at": "near k = (0.03, 0.03, 0)", "conduction_bottom_at": "zone-boundary point k = (0, 1, 0)", "valence_spin_splitting_meV": 74, "valence_spin_splitting_coefficient_α_eV_Å": 0.92, "conduction_spin_splitting_meV": 0, "conduction_spin_splitting_coefficient_α_eV_Å": "under 0.05"}, "structure": {"cell": {"a": 4.494, "b": 17.094, "c": 7.605}, "sites": [["Sr", "4a", 0, 0.2106, 0], ["Ca", "4a", 0, 0.0344, 0.3557], ["Mg", "4a", 0, 0.4036, 0.1879], ["Sb", "4a", 0, 0.4348, 0.5639], ["As", "4a", 0, 0.1676, 0.5975]], "relaxed_in": "r²SCAN+rVV10", "starting_structure": "a calculated one from the Open Quantum Materials Database"}, "ground_state": {"method": "r²SCAN+rVV10", "program": "dft", "energy_above_hull_meV_per_atom": 0, "magnetic_order": "none"}, "notes_on_the_results": {"notes": ["Without the coupling, the valence edge at Γ has three levels within 153 meV. With it, the second pair of levels there lies 105 meV lower than the first, and the third 441 meV lower. The closest fit to one threefold level has a split-off energy of 371 meV. That doesn't count as a value, since without the coupling another level lies 425 meV lower, and the coupling here may be strong enough to mingle the two.", "Without the coupling, the conduction edge isn't a threefold level that lies clear of the other bands, so it gets no split-off energy.", "Spins at the valence edge: the band's two branches lie 74 meV apart. The edge lies 0.040 Å⁻¹ from Γ, where time reversal makes them meet, and 12 meV higher than the band there. Near Γ they part by 2αk, with a linear coefficient α of 0.92 eV Å along [1 0 0], 0.11 along [0 1 0], and next to nothing at right angles to both. The spins keep mostly to one axis, along [0 1 0]. Their component along it makes up 100% of their squared length, with each direction of k weighted by its splitting squared. Rashba's pattern makes up 46% of the spins' squared length, with the same weights.", "Spins at the conduction edge: the band's two branches lie within 1 meV of each other. Near the zone-boundary point k = (0, 1, 0) they have no splitting that is linear in k, or one with a coefficient under 0.05 eV Å. The fit gives about 0.043, which is too small to be resolved here."]}, "run_times": {"this_property": ["r²SCAN single point, 2 runs (10 atoms): 16 s (45 k-points) and 40 s (160 k-points) on 4 vCPUs (Intel Xeon).", "r²SCAN single point with band energies, 2 runs (10 atoms, 45 k-points): 20 s (bands at 8 k-points) and 54 s (bands at 62 k-points) on 4 vCPUs (Intel Xeon).", "r²SCAN+SOC single point with band energies (10 atoms, 45 k-points, with a search for the band edges over many further k-points): 48 s on 16 vCPUs (AMD EPYC).", "Together these used 21 vCPU-minutes."]}}